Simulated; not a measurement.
{"formula": "Cd2GeSiP4", "space_group": "I-4", "property": "point defect", "of": {"defect": "Cd vacancy", "site": ["Cd", "2c", 0, 0.5, 0.25]}, "method": {"name": "HSE06 supercell at one k-point, with the atoms held where r²SCAN left them after a search in PBEsol, and corrected for its size", "program": "VASP 6.6.1, with our DFT code for the band gap and the permittivities, and pydefect 0.10.1 for the correction", "known_error": "This sort of defect wasn't checked systematically, but donors' levels deeper than 0.1 eV were 0.3 eV from measured ones on average, and anion vacancies' 0.5 eV."}, "notes": ["The remaining notes are on the crystal's structure and ground state.", "The gap in r²SCAN is typically 20 to 30% too narrow, by our tests."], "caution": "Some of these results are doubtful; see the notes after them.", "structure": {"cell": {"a": 5.728, "c": 10.65}, "sites": [["Cd", "2a", 0, 0, 0], ["Cd", "2c", 0, 0.5, 0.25], ["Ge", "2b", 0, 0, 0.5], ["Si", "2d", 0, 0.5, 0.75], ["P", "8g", 0.2101, 0.2561, 0.628]], "relaxed_in": "r²SCAN", "starting_structure": "a calculated one from the Open Quantum Materials Database"}, "values": {"host_band_gap_eV": 2.08, "stable_charges": [4, 2, -1, -2], "further_charges_may_be_stable": true, "transition_levels": [{"charges": "+4/+2", "above_valence_band_eV": 0.1, "below_conduction_band_eV": 1.98}, {"charges": "+2/-1", "above_valence_band_eV": 0.39, "below_conduction_band_eV": 1.7}, {"charges": "-1/-2", "above_valence_band_eV": 0.57, "below_conduction_band_eV": 1.51}]}, "ground_state": {"method": "r²SCAN", "program": "our DFT code", "energy_above_hull_meV_per_atom": 0, "magnetic_order": "none"}, "notes_on_the_results": {"notes": ["Charges from +4 to −2 were calculated, in a supercell of 48 atoms whose images lie 10.5 Å apart. There, at one mean-value k-point, away from Γ, VASP relaxed 32 defect structures with PBEsol, and then, with r²SCAN, the best at each charge that the defect held. A relaxation stops, often at its first step in the second functional, once it is predicted to gain under 4 meV more in the first or 8 meV in the second, and that gain is counted. One that runs out of steps may have up to 50 meV left. The size correction (after Kumagai and Oba) uses a static permittivity of 12.5 to 12.8 by axis. Of two sites it is on the one that is lowest at a charge of −2, by 0.06 eV in PBEsol. Its other charges were started only there, and on another site its levels may differ.", "VASP then ran HSE06 on seven of the defect's structures and on the perfect cell, with the atoms held. Those are the states that were stable in r²SCAN or might become so, and the hybrid hasn't tested any other charge. The valence-band top is the perfect cell's highest level, moved by r²SCAN's step from its k-point to the true top, and the gap of 2.1 eV is HSE06's by our DFT code.", "As the Fermi level rises through the gap, the defect's charge goes from +4 to +2, then −1, then −2. (+4/+2) lies 0.10 eV above the valence-band top and 1.98 eV below the conduction-band bottom. It takes more than one electron at once, but there the charge +3 lies 0.03 eV higher, so near that a negative U isn't shown. (+2/−1) lies 0.39 eV above the valence-band top and 1.70 eV below the conduction-band bottom. It takes more than one electron at once (negative U), and there the charge +1 lies 0.26 eV higher and 0 lies 0.18 eV higher. (−1/−2) lies 0.57 eV above the valence-band top and 1.51 eV below the conduction-band bottom.", "Counting from the valence-band top, the study from r²SCAN's energies, in the same gap, has (+4/+2) at 0.04 eV; (+2/−2) at 0.39 eV.", "At a charge of −2, its 4 nearest P (at first 2.57 Å away) move about 0.2 Å inwards. At a charge of −1, with one unpaired electron and 53% of the atoms' spin on two P, its 4 nearest P (at first 2.57 Å away) move about 0.2 Å inwards. At a charge of +2, one P atom nearby moves 2.6 Å, into the empty site, and then has 3 P at 2.25 to 2.38 Å. At a charge of +4, one P atom nearby moves 2.6 Å, into the empty site, and then has 3 P at 2.24 to 2.37 Å.", "At a charge of −1 a carrier has a wide orbital, which in so small a cell gains up to 0.12 eV too much by exchange with itself, so it may be bound that much less.", "At a charge of 0 or above, the vacancy's holes can bond the anions around it in many ways. So further starting structures brought those anions together, or moved one towards the empty site. The most promising new structures, if any, were also relaxed in r²SCAN, and count where it finds them clearly lower. A still lower one isn't ruled out. That near the valence-band top, and at so high a charge, (+4/+2) may not lie in the gap at all, given the error of the correction for the cell's size.", "At a charge of +2 and +4 it has in effect become P on Cd's site beside a vacancy of P. No barrier to that change was calculated, so a plain vacancy may persist, with other levels. Only the nearest neighbours are listed, so longer bonds may be left out.", "The study in r²SCAN has these doubts, which the hybrid hasn't tested. With the Fermi level at the valence-band top, Ge on Cd's site and a distant vacancy of Ge together cost 1.4 eV less, so there this vacancy may turn into such a pair."]}, "run_times": {"this_property": ["Our DFT code, r²SCAN single point (8 atoms, 4×4×4 k-mesh): 10 s on 4 vCPUs (AMD EPYC).", "Our DFT code, HSE06 single point with band energies (8 atoms, 4×4×4 k-mesh, bands at 1 k-point): 28 s on 16 vCPUs (AMD EPYC).", "Our DFT code, r²SCAN single point with band energies (8 atoms, 5×5×5 k-mesh, bands at 4 k-points): 7 s on 4 vCPUs (AMD EPYC).", "Our DFT code, r²SCAN DFPT Γ-point phonons, permittivity and Born charges with their ground state (8 atoms, 5×5×5 k-mesh, further k-points of its own for the field's response): 30 s on 16 vCPUs (AMD EPYC).", "pydefect, finite-size charge corrections, 40 runs: 2 to 3 s each on 4 vCPUs, summing to 87 s.", "Its runs, timed or not, include those on the perfect crystal, and the semilocal search for the defect's structures."]}}